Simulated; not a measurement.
{"material": "ZrO2 with La on 6.25% of the cation sites, Y on 6.25% of the cation sites and compensating vacancies on 3.12% of the O sites, stress-free", "series": ["ZrO2 with 2 La on cation sites, 2 X on cation sites and 2 anion vacancies, in a cell of 32 formula units, stress-free: the element X changes", "Fluorite oxides with 2 La on cation sites, 2 Y on cation sites and 2 anion vacancies, in a cell of 32 formula units, stress-free: the host changes", "ZrO2 with n La on cation sites, n Y on cation sites and n anion vacancies, in a cell of 32 formula units, stress-free: the number n changes"], "method": "Plane-wave PAW DFT in our DFT code, with static nuclei, in a neutral periodic cell of 32 formula units, Zr28La2Y2O62. Structures were searched with the learned potential PET-MAD, which also proposed the steps, and relaxed on r²SCAN+rVV10's forces at the k-point (¼, ¼, ¼). Values in r²SCAN, PBEsol and LDA are each relaxed again in that functional, on its own lattice, and HSE06's are single points on the r²SCAN+rVV10 structures. Energies, gaps and charges are taken on four k-points that include Γ, after a search for lower electronic states, which also tries spin in the main method, and in the others if the gap is narrow. A gap is between the last filled and the first empty level there, a defect's included. The smooth cutoff is centred at 570 eV, or 510 eV in HSE06. The cell's edges are free and its angles held. The polar phase's long axis is a, its polar and spacer layers alternate along b, and its polar axis is c. Space groups are those of the pure oxides. The starting state was tested for a plateau by relaxing its atoms further, towards 0.001 eV/Å, and then its cell if they moved, and any fall of over 0.5 meV per formula unit was kept. The reversed states and any minimum on a route weren't tested so. The cations are in one fixed quasi-random arrangement. Coordinations are Hoppe's effective ones, with their weighted bond lengths. The dopants' and vacancies' sites aren't searched again in the reversed state, so it can differ in energy. Uniform reversal is a climbing elastic band on which the rows of anions along c are held in step, as is the ions' net shift along a and b. The atoms are otherwise free. A barrier is its top over the starting state. That top wasn't tested for a second unstable direction, so a lower way may lie beside it. The polarisation is half the charge that a reversal moves along c, by Berry phases. Those phases, and the images' and the reversed state's energies, are at (¼, ¼, ¼). The steepest slope is the field along c at which the band's own path would run downhill throughout. Nothing is relaxed in a field, so it only estimates the intrinsic coercive field. Real films switch by nuclei and moving walls, at lower fields.", "known_errors": ["The checks against measurements give mean differences, for r²SCAN+rVV10 unless another method is named. Our marks were set beforehand. A value's is in brackets, and changes between compositions or stresses have to be within 50% of their size, with 80% going the right way.", "The polarisation by the tetragonal route, against spontaneous ones inferred from Y-doped HfO2 films: 12% off on 3 values (mark 20%). This met our marks.", "That polarisation, against √3 times the remanent one of (111) HfO2 films with Ce, Y or Zr: 2.1 times as large on 5 values (mark 20%); the changes are 46% off; 2 of 2 go the right way. This missed our marks. A remanent value counts only the part of a film that is polar and switches.", "The steepest slope of a uniform reversal's energy against its polarisation, on the route where it's least, against the coercive fields along c of (111) HfO2 films with Ce, Y or Zr: 7.7 times as large on 5 values (mark 50%). This missed our marks. Films switch by nuclei and moving walls.", "Barriers have no measured values. Other dopants weren't checked, nor the effects of vacancies or strain.", "VASP's r²SCAN+rVV10 differs by 4% on 22 barriers (of 74 meV per formula unit on average).", "In undoped crystals, on 24 barriers (of 106 meV per formula unit on average), the differences from the RPA are 5% for r²SCAN+rVV10, 7% for r²SCAN, 5% for PBEsol, 9% for LDA and 12% for HSE06.", "The free path is searched twice, the second time harder, and the lower sound one is kept. ", "Our DFT code warns that the Berry phases' mesh is coarse, but 2×2×4 k-points changed 15 polarisations by 0.3% at most.", "Another quasi-random arrangement of the dopants changed 48 uniform barriers by 11% on average, and 37 meV per formula unit at most."], "doubts": ["Some of these results are doubtful; see the notes after them."], "starting_state": {"r²SCAN+rVV10": {"a_b_c_A": [5.266, 5.129, 5.163], "volume_per_cation_site_A3": 34.87, "by_element": {"La": {"coordination": 6.9, "bond_A": 2.415, "bader_charge_e": 2.15}, "Zr": {"coordination": 6.5, "bond_A": 2.141, "bader_charge_e": 2.68}, "Y": {"coordination": 6.9, "bond_A": 2.298, "bader_charge_e": 2.25}, "O": {"coordination": 3.3, "bond_A": 2.154, "bader_charge_e": -1.35}}, "mean_anion_shifts_from_fluorite_A": {"tetragonal_along_a": 0.294, "polar_along_c": 0.207, "antipolar_along_c": 0.195}}, "gap_eV": {"r²SCAN+rVV10": 4.09, "HSE06": 5.18}}, "uniform_reversal": {"by the tetragonal structure": {"motion": "The threefold oxygens go back through their fluorite sites, and the same layers end polar.", "no_band_to_a_reversed_state": "In r²SCAN+rVV10 the reversed state distorted past our own limits for counting it as that phase, or changed its variant. It ended 0.32 Å rms from the pure polar phase, with 6 atoms over 0.7 Å from its sites, and 45% of the way to the tetragonal phase.", "r²SCAN+rVV10": {"tetragonal_minimum": "a distorted one, in which only 43% of the Hf and Zr that could have eight bonds keep them", "anions'_mean_travel_against_the_cations_A": 0.247, "effective_charge_of_an_anion_over_that_travel_e": -2.02, "images": {"charge_switched_uC_per_cm2": [0.0, 6.0, 11.8, 16.8, 27.4, 37.1, 44.3], "energy_meV_per_formula_unit": [0.0, 2.7, 6.4, 8.0, 4.0, -6.9, -11.2], "largest_force_left_eV_per_A": 0.05}}, "top": {"r²SCAN+rVV10": {"a_b_c_A": [5.233, 5.137, 5.154], "volume_per_cation_site_A3": 34.64, "by_element": {"La": {"coordination": 7.1, "bond_A": 2.416, "bader_charge_e": 2.14}, "Zr": {"coordination": 6.5, "bond_A": 2.146, "bader_charge_e": 2.69}, "Y": {"coordination": 7.1, "bond_A": 2.3, "bader_charge_e": 2.25}, "O": {"coordination": 3.3, "bond_A": 2.16, "bader_charge_e": -1.35}}, "mean_anion_shifts_from_fluorite_A": {"tetragonal_along_a": 0.244, "polar_along_c": 0.107, "antipolar_along_c": 0.093}}, "gap_eV": {"r²SCAN+rVV10": 4.12, "HSE06": 5.23}}}, "with the layers changing roles": {"motion": "The spacer layers turn polar as the polar ones turn into spacers. Halfway is the Pbcn structure, or the tetragonal one where the antipolar shift vanishes.", "no_band_to_a_reversed_state": "In r²SCAN+rVV10 the reversed state relaxed to a structure nearer to the tetragonal phase. It ended 0.35 Å rms from the pure tetragonal phase, with 5 atoms over 0.7 Å from its sites, and 23% of the way to the antipolar phase."}, "across the cation planes": {"motion": "The threefold oxygens go on through a plane of cations, by the Pbcm structure. That moves charge the opposite way to the other two routes.", "no_band_to_a_reversed_state": "In r²SCAN+rVV10 the reversed state relaxed to a structure nearer to the tetragonal phase. It ended 0.27 Å rms from the pure tetragonal phase, with 3 atoms over 0.7 Å from its sites, and 20% of the way to the polar phase."}}, "notes_on_the_results": {"doubts": ["The cell that is listed as the polar phase is strongly distorted, and lies 29% of the way to the tetragonal phase. The other energies count from it.", "In LDA, the polar phase relaxed to a structure nearer to the tetragonal phase. It ended 0.33 Å rms from the pure tetragonal phase, with 4 atoms over 0.7 Å from its sites, and 24% of the way to the antipolar phase."]}, "run_times": ["tighter r²SCAN+rVV10 relaxations of the phases in our DFT code, 12 runs (94 atoms): 47 to 300 s each on 8 vCPUs (AMD EPYC, Intel Xeon).", "one route's r²SCAN+rVV10 relaxations and elastic bands in our DFT code, with starts and steps from PET-MAD, 3 runs (94 atoms): 691 to 1,419 s each on 8 vCPUs (Intel Xeon).", "r²SCAN+rVV10 single points in our DFT code, with a search for lower electronic states and Bader charges (94 atoms): 2,474 s on 8 vCPUs (Intel Xeon).", "the phases, bands and saddle relaxed again in r²SCAN, in our DFT code, with steps from PET-MAD (94 atoms): 313 s on 8 vCPUs (Intel Xeon).", "tighter r²SCAN relaxations of the phases in our DFT code (94 atoms): 332 s on 8 vCPUs (Intel Xeon).", "r²SCAN single points in our DFT code, with a search for lower electronic states (94 atoms): 465 s on 8 vCPUs (AMD EPYC).", "the phases, bands and saddle relaxed again in PBEsol, in our DFT code, with steps from PET-MAD (94 atoms): 186 s on 8 vCPUs (Intel Xeon).", "tighter PBEsol relaxations of the phases in our DFT code (94 atoms): 302 s on 8 vCPUs (Intel Xeon).", "PBEsol single points in our DFT code, with a search for lower electronic states (94 atoms): 125 s on 8 vCPUs (Intel Xeon).", "the phases, bands and saddle relaxed again in LDA, in our DFT code, with steps from PET-MAD (94 atoms): 375 s on 8 vCPUs (AMD EPYC).", "tighter LDA relaxations of the phases in our DFT code (94 atoms): 252 s on 8 vCPUs (Intel Xeon).", "LDA single points in our DFT code, with a search for lower electronic states (94 atoms): 67 s on 8 vCPUs (Intel Xeon).", "HSE06 single points in our DFT code, with a search for lower electronic states (94 atoms): 1,231 s on 16 vCPUs (AMD EPYC).", "r²SCAN+rVV10 single points in our DFT code, with a search for lower electronic states and Berry phases (94 atoms): 237 s on 8 vCPUs (AMD EPYC).", "r²SCAN+rVV10 single points in our DFT code, with a search for lower electronic states, 2 runs (94 atoms): 190 to 278 s each on 8 vCPUs (Intel Xeon)."]}